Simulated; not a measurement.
{"formula": "KCdMnCl6", "space_group": "C2/c", "property": "effective masses", "method": {"name": "r²SCAN+U+rVV10 without spin–orbit coupling or phonons, as the bare bands' conductivity masses, averaged over each edge's carriers at 300 K", "program": "The DFT code and BoltzTraP2 26.3.1"}, "notes": ["A carrier's mass is the harmonic mean over directions.", "The distance to the next band is the least at one k-point, among the states within 0.1 eV of the edge.", "A density-of-states mass is that of one band with both spins which would hold as many carriers.", "The moments are held in their order, which a real crystal may have lost at 300 K. Another order, even of nearly the same energy, can halve or double a heavy mass.", "Values are capped at 50 mₑ. A heavier mass is only rough, and the interpolation's noise can make it far too light.", "These masses can depend strongly on the U, and with the same U two codes differed by a quarter in one of our tests. Real carriers in such a crystal may hop as small polarons, which are left out.", "Coordinates of k are in the reciprocal axes of the conventional cell.", "The remaining notes are on the crystal's structure and ground state.", "In our tests on five chlorides and bromides, the gap in r²SCAN with a U was up to 1.5 eV too narrow.", "r²SCAN+U+rVV10 can choose the wrong magnetic order, or give one to a crystal that really has none."], "caution": "Some of these results are doubtful; see the notes after them.", "structure": {"cell": {"a": 6.814, "b": 10.886, "c": 13.305, "beta": 93.53}, "sites": [["K", "4a", 0, 0, 0], ["Cd", "4e", 0, 0.3178, 0.25], ["Mn", "4e", 0, 0.6673, 0.25], ["Cl", "8f", 0.1301, 0.4866, 0.8547], ["Cl", "8f", 0.1676, 0.1876, 0.8507], ["Cl", "8f", 0.2059, 0.1787, 0.3651]], "relaxed_in": "r²SCAN+U+rVV10 (U = 1.7 eV on Mn)", "starting_structure": "a calculated one from the Alexandria database"}, "values": {"electron_mass_mₑ": 13, "electron_masses_by_direction_mₑ": {"along b": 6.3, "at 27° from the normal to the bc plane": 18, "along [10−1]": "over 50"}, "electron_density_of_states_mass_mₑ": 8.5, "effective_density_of_conduction_states_at_300_K_per_cm3": 6.2e+20, "conduction_bottom_at": "near k = (0, 0.72, 0)", "distance_to_the_next_conduction_band_of_its_spin_eV": 0.0, "distance_to_the_conduction_bottom_of_the_other_spin_eV": 2.55, "hole_mass_mₑ": 7.7, "hole_masses_by_direction_mₑ": {"at 12° from a": 3.4, "at 12° from the normal to the ab plane": 18, "along b": 25}, "hole_density_of_states_mass_mₑ": 4.7, "effective_density_of_valence_states_at_300_K_per_cm3": 2.6e+20, "valence_top_at": "Γ", "distance_to_the_next_valence_band_of_its_spin_eV": 0.0, "distance_to_the_valence_top_of_the_other_spin_eV": 0.49}, "ground_state": {"method": "r²SCAN+U+rVV10", "program": "dft", "energy_above_hull_meV_per_atom": 42, "magnetic_order": "ferromagnetic", "kind_of_order_is_decided_in_this_method": false}, "notes_on_the_results": {"notes": ["Electrons, whose edge lies at a point near k = (0, 0.72, 0): 6.29 mₑ along b, 17.6 at 27° from the normal to the bc plane and 57 along [10−1], with a harmonic mean of 12.9. Their density-of-states mass, that of one band with both spins which would hold as many carriers as all their valleys do, is 8.49 mₑ. At the edge's own wavevector, the next band of its spin lies 0.05 eV higher. Among the states within 0.1 eV of the edge, that vertical distance falls to zero. The other spin's edge lies about 2.55 eV higher.", "The gap of these bands, 0.81 eV, is well under HSE06's, 1.91, but HSE06 can overstate the gaps of such compounds, so either may be the nearer.", "The remaining notes are on the crystal's structure and ground state.", "The crystal's relaxation began in space group P-31c with 18 atoms in the primitive cell, and didn't keep that symmetry.", "The magnetic order is undecided, since the lowest states are too close to rank with confidence.", "The gap depends on the order: in r²SCAN+U+rVV10 and on the same k-points, another state, with opposed spins and no net moment, has a gap that is 0.06 eV wider."], "on_the_method": {"known_error": "We have no test on magnets or on bands as narrow as its electrons' and holes', whose masses depend strongly on the functional and the U, and whose real carriers often hop as small polarons."}}, "run_times": {"this_property": ["r²SCAN+U+rVV10 single point with band energies, 6 runs (18 atoms, 96 k-points, spin-polarised): from 39 s (bands at 1 k-point) to 3.3 min (bands at 320 k-points) on 16 vCPUs (Intel Xeon), summing to 12 min.", "BoltzTraP2, band interpolation and Boltzmann transport (18 atoms, 5 bands, 279 irreducible k-points): 3 s on 4 vCPUs (AMD EPYC).", "Together these used 3.3 vCPU-hours."]}}